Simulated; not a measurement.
{"material": "amorphous SiO₂/largely crystalline HfO₂ with an oxide layer of 50% Nb and 50% W", "family": "dipole layers between amorphous silica and largely crystalline hafnia", "design": {"dopant": "W", "codopant": "Nb", "share": 50}, "added_cations_1e14_per_cm2": {"Nb": 3.63, "W": 3.63}, "method": "Learned potentials made this structure. NEP89 quenched the two films, and PET-MAD relaxed them, and then, with every mass set to 25 u, melted the middle of the stack at 5000 K, held it at 3200 K for 4.5 ps, cooled it to 1400 K in 9 ps and then to 100 K, and relaxed it. r²SCAN at 500 eV (PAW, Γ point, dipole correction) then relaxed it for up to 12 steps, towards 0.12 eV/Å. Atoms tagged 0 stayed where the potentials put them, and those tagged 2 moved as one body. The undoped stacks' and crystalline oxides' values were calculated beforehand in the DFT code, with the same PAW files. A threshold shift is the vacuum step of a blank, which is the same stack with a layer of HfO₂, less this stack's.", "check_against_measurements": "This method missed its check: for six elements, differences between mean shifts were 0.32 V off, where 0.25 was allowed and predicting no change gives 0.44. That supports a large change's direction, and not its size. The other quantities are unchecked. No measured shift was compared for Nb. No measured shift was compared for W.", "limits": "There is no silicon channel, gate metal or fixed charge, and the layer was put at the interface by hand. The potentials have no explicit long-range electrostatics. PET-MAD's energies favour large dipoles more than r²SCAN's do, so it probably exaggerates differences between layers. The slab's free faces can set its gap. The melt's height is fixed by an assumed volume for each oxide, which the added thickness mostly repeats.", "note": "This is one small glass. Its step scatters from glass to glass by 0.6 to 1.2 V, depending on the layer, so only the mean of many is a prediction. A state's shares are as the DFT code divides it among the atoms, and another division would give other shares.", "zero_of_the_shifts": "The blank only adds HfO₂ to HfO₂, which should shift nothing, yet its vacuum step lies 0.26 ± 0.05 V from that of the stack with no layer, for an unknown cause. So the zero of these shifts is unsure by about that much, and those from the blank were mostly more negative than the measured ones. This layer's mean shift is negative from the blank and positive from the stack with no layer, so the calculation doesn't show which way it moves a threshold.", "threshold_shift_of_all_cells_V": {"mean": -0.251, "standard_error": 0.067, "cells": 125, "mean_from_the_stack_with_no_layer": 0.015}, "r2SCAN": {"vacuum_step_hafnia_less_silica_eV": -1.128, "slab_gap_eV": 3.542, "highest_filled_state_shares": {"Si": 0.0, "O": 0.96, "Hf": 0.04, "W": 0.0, "Nb": 0.0}, "lowest_empty_state_shares": {"Si": 0.01, "O": 0.32, "Hf": 0.04, "W": 0.08, "Nb": 0.55}, "threshold_shift_V": -0.38, "largest_force_left_eV_per_angstrom": 0.31, "dopants": {"Nb": {"effective_coordination_number": 5.12, "oxygen_bond_angstrom": 1.948, "share_of_its_oxygens_on_Si": 0.38, "share_of_its_oxygens_on_Hf": 0.48}, "W": {"effective_coordination_number": 3.88, "oxygen_bond_angstrom": 1.771, "share_of_its_oxygens_on_Si": 0.19, "share_of_its_oxygens_on_Hf": 0.44}}, "Si_O_Si_bridges": 42, "oxygens_on_one_Si": 12, "O_O_bonds": 0}, "structure_from_the_learned_potentials": {"cell_angstrom": [10.5, 10.5, 31.0], "elements": "Si O O O O O O Si O Si O O Si O Si Si O O O O O O O Si O Si Si Si O Si O O Si O Si O O O Si Si O O O O O O Si Si O O O O O O Si Si O O O O O Si Si O O O O Si O Si O Si O Hf Hf O Hf Hf Hf O O Hf Hf O O Hf Hf O Hf O O O O O O O Hf O Hf Hf O O O Hf O O O O O O Hf O O Hf O O O Hf O O O Hf O O O Hf O Hf O O O O O O O Hf Hf O Hf Hf O O O O W O O O Nb O O O O O O Nb Nb O O O O O O O O O W O O O W O W Nb", "tags": "000101010101000101100110101010011100000101101001111000110010110010111110122221212221221211212122211112212211221111111222222112211121212112212111111111111111111111111111111111", "positions_angstrom": [[4.192, 7.309, 6.605], [10.113, 2.678, 7.281], [5.676, 0.878, 5.483], [4.268, 6.218, 13.303], [7.445, 2.252, 6.988], [3.379, 8.232, 12.129], [2.158, 2.069, 6.759], [3.435, 9.178, 10.717], [2.629, 6.923, 6.377], [0.211, 0.762, 11.946], [1.363, 6.406, 8.705], [2.456, 6.069, 11.124], [7.486, 5.762, 8.939], [6.693, 7.176, 8.826], [5.198, 10.013, 6.302], [8.296, 0.311, 10.131], [8.448, 8.192, 6.738], [7.619, 5.158, 10.413], [8.767, 6.102, 12.612], [10.499, 6.681, 6.338], [5.989, 3.708, 5.615], [3.187, 2.749, 11.161], [2.157, 8.503, 9.953], [3.377, 1.341, 7.555], [6.913, 8.413, 15.335], [1.363, 6.176, 7.078], [7.982, 9.176, 14.282], [5.959, 2.256, 6.365], [3.34, 0.078, 11.431], [1.162, 3.162, 7.441], [6.44, 9.789, 7.323], [8.543, 3.516, 12.34], [1.5, 7.008, 10.169], [9.367, 0.131, 11.331], [8.837, 1.728, 7.585], [5.156, 6.067, 6.245], [8.263, 9.516, 9.141], [6.666, 4.734, 7.985], [5.213, 7.354, 9.443], [9.955, 3.428, 13.148], [4.788, 8.552, 5.699], [4.03, 3.737, 13.362], [4.895, 6.363, 10.682], [4.737, 2.256, 7.465], [6.886, 0.382, 10.914], [1.644, 3.34, 8.996], [6.424, 5.077, 6.391], [3.879, 2.341, 12.577], [4.811, 9.856, 13.58], [1.544, 1.497, 19.08], [10.469, 1.922, 13.064], [8.926, 6.031, 8.256], [8.643, 1.626, 9.193], [3.774, 10.405, 6.971], [5.102, 4.877, 13.629], [7.822, 4.933, 11.996], [4.245, 7.67, 8.202], [7.83, 5.786, 5.89], [4.918, 8.834, 10.158], [1.404, 4.589, 6.754], [0.388, 4.614, 12.529], [10.392, 6.192, 12.437], [8.938, 6.659, 6.745], [8.978, 0.225, 6.973], [9.447, 8.914, 14.844], [2.813, 1.052, 9.052], [0.113, 6.928, 10.996], [2.17, 2.181, 10.036], [0.884, 1.521, 10.703], [3.763, 6.66, 11.857], [6.409, 4.885, 12.733], [8.029, 9.513, 7.531], [9.405, 9.702, 19.946], [9.521, 1.536, 25.091], [4.273, 9.369, 23.99], [0.774, 7.93, 25.514], [6.022, 1.534, 25.091], [0.635, 3.168, 20.127], [9.521, 6.785, 25.089], [4.281, 9.678, 21.884], [2.523, 8.252, 23.697], [7.77, 9.372, 23.993], [2.522, 6.782, 25.087], [4.17, 7.067, 21.82], [0.768, 5.489, 25.456], [0.772, 4.118, 23.988], [9.566, 5.85, 21.406], [7.767, 5.492, 25.463], [2.492, 0.366, 21.356], [9.663, 6.361, 16.114], [7.773, 2.684, 25.517], [5.913, 7.251, 20.0], [6.022, 3.004, 23.701], [3.163, 6.792, 19.594], [7.773, 7.933, 25.517], [4.271, 7.93, 25.515], [7.77, 4.122, 23.991], [5.384, 1.758, 12.556], [7.742, 8.294, 20.207], [6.064, 0.539, 21.382], [7.58, 9.647, 21.764], [2.522, 3.002, 23.696], [4.27, 2.681, 25.515], [0.546, 8.456, 19.961], [7.767, 0.242, 25.465], [9.51, 0.283, 23.506], [6.392, 4.492, 19.805], [0.905, 7.015, 18.547], [0.774, 2.68, 25.515], [2.517, 0.278, 23.504], [2.594, 5.603, 21.342], [0.919, 6.924, 21.346], [4.266, 4.48, 21.833], [4.98, 1.012, 18.596], [0.727, 9.652, 21.783], [2.563, 9.349, 19.96], [0.83, 4.375, 21.846], [0.772, 9.368, 23.989], [9.52, 8.256, 23.702], [6.017, 0.281, 23.505], [0.768, 0.239, 25.458], [4.272, 4.119, 23.988], [2.518, 5.528, 23.504], [0.648, 4.347, 17.521], [7.78, 4.373, 21.919], [6.022, 6.782, 25.09], [6.016, 5.531, 23.503], [6.025, 5.619, 21.357], [9.523, 4.444, 19.973], [3.013, 3.604, 16.09], [4.272, 0.239, 25.461], [4.151, 5.458, 17.705], [6.023, 8.255, 23.702], [0.898, 1.692, 21.545], [9.509, 5.532, 23.504], [7.807, 3.182, 20.256], [9.531, 0.611, 21.376], [9.521, 3.006, 23.702], [2.522, 1.533, 25.088], [0.62, 7.868, 15.348], [4.271, 5.488, 25.46], [2.136, 4.481, 19.599], [7.765, 1.696, 21.774], [9.475, 1.966, 19.844], [4.544, 4.118, 16.629], [7.603, 8.298, 18.11], [9.382, 7.223, 19.905], [0.615, 6.998, 13.621], [2.098, 5.836, 17.989], [8.339, 4.105, 17.223], [1.07, 10.101, 12.645], [0.803, 9.416, 17.718], [7.512, 0.301, 14.219], [4.823, 8.145, 17.44], [3.418, 0.424, 17.344], [4.258, 8.197, 20.344], [6.334, 0.079, 12.73], [5.633, 9.734, 19.73], [0.875, 1.391, 16.294], [9.775, 3.77, 14.755], [4.082, 1.312, 20.464], [7.377, 8.829, 12.82], [6.187, 0.125, 17.138], [7.741, 6.867, 21.674], [1.925, 6.498, 16.251], [5.54, 4.789, 15.203], [6.336, 8.855, 17.011], [2.976, 1.411, 13.61], [2.141, 9.164, 14.918], [6.542, 1.649, 19.658], [9.749, 4.618, 16.395], [5.234, 2.748, 17.535], [1.62, 0.515, 17.559], [2.856, 10.046, 13.427]]}, "structure_after_r2SCAN": {"cell_angstrom": [10.5, 10.5, 31.0], "elements": "Si O O O O O O Si O Si O O Si O Si Si O O O O O O O Si O Si Si Si O Si O O Si O Si O O O Si Si O O O O O O Si Si O O O O O O Si Si O O O O O Si Si O O O O Si O Si O Si O Hf Hf O Hf Hf Hf O O Hf Hf O O Hf Hf O Hf O O O O O O O Hf O Hf Hf O O O Hf O O O O O O Hf O O Hf O O O Hf O O O Hf O O O Hf O Hf O O O O O O O Hf Hf O Hf Hf O O O O W O O O Nb O O O O O O Nb Nb O O O O O O O O O W O O O W O W Nb", "tags": "000101010101000101100110101010011100000101101001111000110010110010111110122221212221221211212122211112212211221111111222222112211121212112212111111111111111111111111111111111", "positions_angstrom": [[4.192, 7.309, 6.605], [10.113, 2.678, 7.281], [5.676, 0.878, 5.483], [4.125, 6.308, 13.317], [7.445, 2.252, 6.988], [3.374, 8.306, 12.097], [2.158, 2.069, 6.759], [3.439, 9.225, 10.676], [2.629, 6.923, 6.377], [0.166, 0.824, 11.94], [1.363, 6.406, 8.705], [2.377, 6.151, 11.129], [7.486, 5.762, 8.939], [6.693, 7.176, 8.826], [5.198, 10.013, 6.302], [8.274, 0.32, 10.121], [8.448, 8.192, 6.738], [7.514, 5.192, 10.447], [8.702, 6.197, 12.562], [10.499, 6.681, 6.338], [5.989, 3.708, 5.615], [3.155, 2.826, 11.162], [2.144, 8.558, 9.924], [3.377, 1.341, 7.555], [7.001, 8.983, 15.545], [1.363, 6.176, 7.078], [7.992, 9.537, 14.342], [5.959, 2.256, 6.365], [3.331, 0.132, 11.374], [1.162, 3.162, 7.441], [6.44, 9.789, 7.323], [8.396, 3.598, 12.421], [1.459, 7.08, 10.136], [9.322, 0.17, 11.339], [8.837, 1.728, 7.585], [5.156, 6.067, 6.245], [8.263, 9.516, 9.141], [6.666, 4.734, 7.985], [5.213, 7.354, 9.443], [9.867, 3.512, 13.117], [4.788, 8.552, 5.699], [4.017, 3.82, 13.44], [4.839, 6.39, 10.691], [4.737, 2.256, 7.465], [6.835, 0.434, 10.846], [1.644, 3.34, 8.996], [6.424, 5.077, 6.391], [3.849, 2.467, 12.592], [4.814, 10.019, 13.559], [1.046, 2.452, 19.218], [10.375, 2.003, 13.026], [8.926, 6.031, 8.256], [8.643, 1.626, 9.193], [3.774, 10.405, 6.971], [4.997, 5.03, 13.759], [7.703, 5.021, 12.052], [4.245, 7.67, 8.202], [7.83, 5.786, 5.89], [4.92, 8.852, 10.129], [1.404, 4.589, 6.754], [0.259, 4.634, 12.324], [10.312, 6.22, 12.299], [8.938, 6.659, 6.745], [8.978, 0.225, 6.973], [9.497, 9.254, 14.77], [2.813, 1.052, 9.052], [0.028, 7.009, 10.888], [2.167, 2.19, 10.041], [0.869, 1.541, 10.69], [3.696, 6.719, 11.847], [6.347, 5.064, 12.911], [8.029, 9.513, 7.531], [8.731, 10.343, 20.298], [8.901, 2.223, 25.392], [3.653, 10.056, 24.291], [0.155, 8.617, 25.815], [5.402, 2.221, 25.392], [0.018, 3.851, 20.408], [8.901, 7.472, 25.39], [3.699, 10.346, 22.205], [1.903, 8.939, 23.998], [7.151, 10.059, 24.294], [1.903, 7.469, 25.388], [3.505, 7.753, 22.176], [0.149, 6.176, 25.757], [0.152, 4.805, 24.289], [8.971, 6.504, 21.678], [7.147, 6.179, 25.764], [1.925, 1.003, 21.673], [9.46, 6.593, 15.808], [7.153, 3.371, 25.818], [5.294, 7.849, 20.325], [5.403, 3.691, 24.002], [2.657, 7.419, 19.839], [7.154, 8.62, 25.818], [3.652, 8.617, 25.816], [7.151, 4.809, 24.292], [5.354, 1.9, 12.487], [7.112, 8.924, 20.512], [5.462, 1.18, 21.674], [6.929, 10.281, 22.081], [1.902, 3.689, 23.997], [3.65, 3.368, 25.816], [-0.091, 9.133, 20.214], [7.147, 0.93, 25.766], [8.89, 0.97, 23.807], [5.777, 5.08, 20.084], [0.388, 7.727, 18.736], [0.155, 3.367, 25.816], [1.898, 0.965, 23.806], [1.976, 6.283, 21.646], [0.329, 7.577, 21.598], [3.65, 5.154, 22.127], [4.462, 1.51, 18.825], [0.12, 10.325, 22.062], [1.994, 9.957, 20.313], [0.203, 5.039, 22.143], [0.153, 10.055, 24.29], [8.901, 8.944, 24.003], [5.398, 0.968, 23.806], [0.149, 0.926, 25.759], [3.652, 4.806, 24.289], [1.899, 6.215, 23.805], [0.251, 4.922, 17.685], [7.167, 5.016, 22.208], [5.402, 7.469, 25.391], [5.396, 6.218, 23.804], [5.432, 6.218, 21.634], [8.889, 5.1, 20.234], [2.586, 4.071, 16.022], [3.653, 0.926, 25.762], [3.568, 5.856, 17.882], [5.403, 8.942, 24.003], [0.341, 2.335, 21.76], [8.89, 6.219, 23.805], [7.204, 3.794, 20.553], [8.942, 1.265, 21.676], [8.902, 3.693, 24.003], [1.902, 2.22, 25.389], [0.532, 8.006, 15.085], [3.652, 6.175, 25.761], [1.492, 5.204, 19.906], [7.156, 2.346, 22.072], [8.888, 2.605, 20.136], [4.033, 4.588, 16.744], [7.028, 8.86, 18.417], [8.791, 7.873, 20.179], [0.609, 6.984, 13.467], [1.579, 6.479, 18.3], [8.065, 4.446, 16.938], [1.045, 10.176, 12.626], [0.109, 10.312, 18.376], [7.547, 0.64, 14.116], [4.56, 8.459, 17.137], [2.816, 0.886, 17.705], [3.661, 8.844, 20.699], [6.332, 0.253, 12.686], [5.052, 10.303, 20.048], [0.326, 1.944, 16.494], [9.841, 3.978, 14.692], [3.501, 1.887, 20.699], [7.34, 9.025, 12.948], [5.609, 0.57, 17.349], [7.148, 7.501, 21.956], [1.562, 6.983, 16.491], [5.224, 5.099, 15.378], [6.017, 9.347, 17.055], [2.933, 1.506, 13.564], [2.153, 9.204, 14.806], [5.972, 2.23, 19.914], [9.577, 4.899, 16.29], [4.63, 3.206, 17.698], [1.046, 1.248, 17.889], [2.868, 10.132, 13.362]]}, "run_times": ["melt and quench of 2 cells with the learned potential PET-MAD, 64 runs (174 atoms): 2,181 to 5,642 s each on 4 vCPUs (AMD EPYC, Intel Xeon).", "r²SCAN relaxation, 128 runs (174 atoms): 111 to 949 s each on 16 vCPUs (AMD EPYC, Intel Xeon).", "HSE06 single point, 4 runs (174 atoms): 442 to 530 s each on 16 vCPUs (AMD EPYC)."]}